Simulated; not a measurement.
{"formula": "FeP4O12", "space_group": "P-1", "property": "Bader charges", "method": {"name": "r²SCAN+U (U = 2.5 eV on Fe), with Bader's analysis of the density", "program": "our DFT code", "known_error": "In our tests on over 100 crystals, our DFT code's and VASP's mean charges of an element differed by 0.01 e in the median, and by about 0.3 e at most, in perchlorates, where our DFT code's match a calculation with all the electrons."}, "notes": ["Sites are numbered by element in the order of the structure's list, and are given only where an element's atoms differ by 0.05 e or more.", "A Bader charge is not an oxidation state: in a salt it's usually smaller, and in an alloy it also counts how the atoms share the space.", "Our own script averages the atoms' charges, and gives any maximum of the density on a bond between two like atoms of a non-metal or metalloid to those atoms.", "The remaining notes are on the crystal's structure and ground state.", "In our tests on oxides, the gap in r²SCAN with a U missed measured ones by 0.5 eV on average, and was about as often too wide as too narrow.", "r²SCAN+U can choose the wrong magnetic order, or give one to a crystal that really has none."], "values": {"mean_charges_e": {"Fe": 2.1, "P": 3.88, "O": -1.47}, "charges_of_unlike_sites_e": {"O1": -1.46, "O2": -1.44, "O3": -1.59, "O4": -1.5, "O5": -1.5, "O6": -1.19, "O7": -1.5, "O8": -1.49, "O9": -1.59, "O10": -1.6, "O11": -1.59, "O12": -1.16}, "mean_basin_volumes_Å3": {"Fe": 7.4, "P": 2.9, "O": 16.3}}, "structure": {"cell": {"a": 5.013, "b": 9.378, "c": 10.524, "alpha": 72.22, "beta": 86.03, "gamma": 84.28}, "sites": [["Fe", "1a", 0, 0, 0], ["Fe", "1g", 0, 0.5, 0.5], ["P", "2i", 0.1507, 0.2652, 0.1065], ["P", "2i", 0.2571, 0.626, 0.7155], ["P", "2i", 0.4686, 0.728, 0.4493], ["P", "2i", 0.4709, 0.9779, 0.1992], ["O", "2i", 0.0623, 0.2064, 0.0007], ["O", "2i", 0.0766, 0.5313, 0.6749], ["O", "2i", 0.0997, 0.7311, 0.7918], ["O", "2i", 0.234, 0.0239, 0.8304], ["O", "2i", 0.2352, 0.3087, 0.5442], ["O", "2i", 0.2762, 0.4115, 0.0581], ["O", "2i", 0.3077, 0.6205, 0.4144], ["O", "2i", 0.3102, 0.9199, 0.1141], ["O", "2i", 0.3499, 0.7565, 0.585], ["O", "2i", 0.3532, 0.1418, 0.2009], ["O", "2i", 0.412, 0.8936, 0.3529], ["O", "2i", 0.4973, 0.5362, 0.7876]], "relaxed_in": "r²SCAN+U (U = 2.5 eV on Fe)", "starting_structure": "a calculated one from the Materials Project"}, "ground_state": {"method": "r²SCAN+U", "program": "our DFT code", "energy_above_hull_meV_per_atom": 87, "magnetic_order": "ferrimagnetic"}, "notes_on_the_results": {"notes": ["The basins leave out 9% of the cell, where the density is under 0.001 electrons per bohr³.", "The remaining notes are on the crystal's structure and ground state.", "The crystal's relaxation began in space group C2/m with 34 atoms in the primitive cell, and didn't keep that symmetry."]}, "run_times": {"this_property": ["Our DFT code, r²SCAN+U single point with Bader charges (34 atoms, 96 k-points, spin-polarised): 89 s on 16 vCPUs (AMD EPYC)."]}}